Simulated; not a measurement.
{"formula": "MnC12N4H8Se2Cl2", "space_group": "P-1", "property": "electronic permittivity and Born charges", "method": {"name": "HSE06 perturbation theory, with the ions held, on the structure from r²SCAN+rVV10, in its magnetic order", "program": "dft", "known_error": "In our tests of HSE06 on 15 magnetic insulators, beside four in which it gave no value or didn't finish, the electronic permittivity was typically 6% from the measured one, and no crystal's mean error was much over 10%, except in two compounds of Eu, whose values were 20 and 51% too high, but no tested crystal was molecular or hydrogen-bonded or was made of layers or chains."}, "notes": ["The indices and the reflectance, at normal incidence, hold well below the gap and above the vibrations, and the polarisability is by Clausius and Mossotti's relation. A single permittivity is a mean over directions, and the single index and the reflectance follow from the mean electronic permittivity. The principal indices are listed lowest first, and the birefringence is their spread.", "Tensors have x along a and y in the plane of a and b, and a Born tensor is that of the atom at its site's listed position, with a row for each direction of the field. An element's sites are numbered in the structure's order.", "The structure's stability wasn't tested in HSE06.", "The remaining notes are on the crystal's structure and ground state.", "Without a U, the gap in r²SCAN+rVV10 of a compound with moments on an open d shell can be several times too narrow.", "r²SCAN+rVV10 can choose the wrong magnetic order, or give one to a crystal that really has none."], "caution": "Some of these results are doubtful; see the notes after them.", "values": {"electronic_permittivity": 3.4, "refractive_index": 1.84, "principal_refractive_indices": [1.618, 1.849, 2.042], "birefringence": 0.423, "reflectance_below_the_gap": 0.088, "electronic_polarisability_Å3_per_formula_unit": 37.1, "electronic_permittivity_tensor": [[2.95, 0.56, -0.27], [0.56, 3.88, -0.04], [-0.27, -0.04, 3.38]], "born_charges_e": [{"site": "Mn", "mean": 2.4, "tensor": [[2.69, -0.14, -0.01], [-0.03, 1.92, 0.48], [-0.04, 0.4, 2.58]]}, {"site": "C1", "mean": -0.1, "tensor": [[-0.24, 0, 0.15], [-0.13, 0.03, 0.49], [0.04, 0.2, -0.11]]}, {"site": "C2", "mean": -0.07, "tensor": [[-0.08, 0.12, -0.08], [0.07, -0.16, -0.02], [-0.13, -0.13, 0.03]]}, {"site": "C3", "mean": -0.07, "tensor": [[-0.1, -0.08, -0.25], [0.11, -0.29, -0.35], [-0.15, -0.04, 0.19]]}, {"site": "C4", "mean": 0.02, "tensor": [[0.2, -0.22, -0.08], [0.14, 0.07, -0.54], [0.16, 0.22, -0.2]]}, {"site": "C5", "mean": 0.02, "tensor": [[-0.14, 0.08, -0.02], [0.05, 0.13, 0.09], [-0.05, 0.02, 0.06]]}, {"site": "C6", "mean": -0.07, "tensor": [[0.12, -0.06, 0.34], [-0.11, 0.09, 0.4], [0.1, -0.22, -0.42]]}, {"site": "N1", "mean": -0.69, "tensor": [[-0.62, 0.13, -0.04], [0.09, -0.43, -0.47], [0.08, -0.22, -1.02]]}, {"site": "N2", "mean": -0.43, "tensor": [[-0.41, 0.26, 0.25], [0.11, 0.08, 0.28], [0, -0.2, -0.96]]}, {"site": "H1", "mean": 0.09, "tensor": [[0.15, -0.05, 0.02], [-0.07, -0.04, -0.06], [0, -0.1, 0.15]]}, {"site": "H2", "mean": 0.2, "tensor": [[0.15, -0.07, -0.02], [-0.1, 0.25, 0.04], [0.02, 0.03, 0.19]]}, {"site": "H3", "mean": 0.15, "tensor": [[0.17, 0.01, 0.03], [0, 0.2, 0], [0.07, 0.02, 0.08]]}, {"site": "H4", "mean": 0.12, "tensor": [[0.19, -0.02, 0.05], [0.01, 0.18, -0.01], [0.06, 0.05, 0.01]]}, {"site": "Se", "mean": 0.93, "tensor": [[0.72, 0.04, -0.25], [-0.04, 0.17, 0.03], [-0.12, 0.2, 1.89]]}, {"site": "Cl", "mean": -1.29, "tensor": [[-1.46, -0.07, -0.09], [-0.08, -1.23, -0.11], [-0.06, -0.05, -1.17]]}]}, "structure": {"cell": {"a": 3.693, "b": 9.228, "c": 10.59, "alpha": 79.65, "beta": 82.22, "gamma": 82.74}, "sites": [["Mn", "1a", 0, 0, 0], ["C", "2i", 0.0635, 0.5066, 0.6842], ["C", "2i", 0.0593, 0.3545, 0.1363], ["C", "2i", 0.0739, 0.4803, 0.1858], ["C", "2i", 0.0934, 0.7675, 0.7821], ["C", "2i", 0.2078, 0.6217, 0.6015], ["C", "2i", 0.2217, 0.7556, 0.6482], ["N", "2i", 0.1335, 0.8967, 0.8161], ["N", "2i", 0.3535, 0.8744, 0.5759], ["H", "2i", 0.0519, 0.4023, 0.652], ["H", "2i", 0.1672, 0.3452, 0.0377], ["H", "2i", 0.195, 0.5737, 0.1255], ["H", "2i", 0.3136, 0.6145, 0.502], ["Se", "2i", 0.3326, 0.0133, 0.6742], ["Cl", "2i", 0.4911, 0.1687, 0.8959]], "relaxed_in": "r²SCAN+rVV10", "starting_structure": "a measured one from the Crystallography Open Database"}, "ground_state": {"method": "r²SCAN+rVV10", "program": "dft", "energy_above_hull_meV_per_atom": 302, "magnetic_order": "antiferromagnetic"}, "notes_on_the_results": {"notes": ["Where the gap without exact exchange is narrow or closed, as it is here, HSE06's electronic permittivity can be far off."]}, "run_times": {"this_property": ["HSE06 single point (58 atoms, 12 k-points, spin-polarised): 4.4 min on 16 vCPUs (Intel Xeon).", "HSE06 DFPT permittivity and Born charges with their ground state (58 atoms, 12 k-points, further k-points of its own for the field's response, spin-polarised): 23 min on 32 vCPUs (Intel Xeon).", "Together these used 13 vCPU-hours."]}}